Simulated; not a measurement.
{"material": "Pbcn W₂C(010) on Pm-3m ScAl₃(110)", "family": "joints between two conductors", "design": {"substrate": "ScAl3", "film": "W2C", "fit": 1}, "method": "One abrupt interface between two stoichiometric slabs in vacuum, at 0 K, with the film strained to the substrate. Each crystal was relaxed beforehand in r²SCAN+rVV10 in VASP. The learned potential PET-MAD ranked its faces and endings, and with D3 chose the arrangement, and but for a ferromagnet set the film's thinning and inner displacements and each slab's far face, which DFT holds as they are. r²SCAN+rVV10 in our DFT code (PAW, 480 eV, dipole correction) relaxed up to 6 Å on each side of the interface, and the same atoms of each slab alone, for up to three pairs of endings. The values are those of the pair with the highest work of separation less what its two cuts cost in the potential.", "check_against_measurements": {"summary": "The works were compared with published values for 30 pairs. The 6 pairs of solid elements, whose values rest on estimated surface energies, were 0.27 J/m² off (root mean square), but the 24 of a metal on a carbide, nitride or boride, mostly measured as liquid drops and then raised by 28% (the median by which the solid metals' calculated surface energies exceed their liquids' measured surface tensions), were 1.3 J/m² too high on average, and their differences hardly beat predicting none (1.15 against 1.26 J/m²). The work functions of 41 faces, nearly all of elements, were 0.31 eV off, and 0.11 eV too low on average. Works between other compounds, and the distance, are unchecked. About a fifth of the library was added after this comparison: most of its magnets, ordered alloys and semimetals, every crystal of over 24 atoms, and those with Pr, Nd or a noble gas.", "properties": {"work of separation": {"bar": "missed, with an error in a change of 1.18 J/m², against a bar of 0.45 and 1.44 for predicting no change", "least_change_taken_as_resolved": "1.45 J/m²"}, "contact potential": {"bar": "missed, with an error in a change of 0.41 eV, against a bar of 0.30 and 0.82 for predicting no change", "least_change_taken_as_resolved": "0.45 eV"}}}, "known_limit": "Where a line on other endings gives only their values, their warnings weren't printed. Such an ending may have a field, charge in its bands, next to no gap or rearranged atoms, as about half of those in a test of junctions did.", "warnings": ["Nothing tests whether the two crystals would react, or whether this interface could be grown. Other faces, endings or oxygen contents can give very different values."], "caution": "Some of these results are doubtful; see the notes after them.", "substrate": {"formula": "ScAl3", "space_group": "Pm-3m", "lattice_lengths_A": [4.079, 4.079, 4.079], "face": "(110)", "cells_in_the_ending": 1, "outer_planes_before_relaxing": "ScAl, Al₂ at 1.4 Å, ScAl at 2.9 Å", "bare_work_function_eV": 3.61}, "film": {"formula": "W2C", "space_group": "Pbcn", "lattice_lengths_A": [4.705, 6.063, 5.194], "face": "(010)", "cells_in_the_ending": 1, "outer_planes_before_relaxing": "W₂C, W₂C at 1.6 Å", "bare_work_function_eV": 4.71}, "fit": "5 cells of W₂C(010) on 5 of ScAl₃(110), with [10-1] along [1-11], in 117.7 Å² and 200 atoms; the film is strained by +1.3% and −4.9% in the plane and +1.8% along its normal", "values": {"work_of_separation_J_per_m2": 3.84, "shortest_distance_across_A": 1.93, "contact_potential_eV": 1.1}, "standard_errors": {"work_of_separation_J_per_m2": 0.04, "contact_potential_eV": 0.25, "shortest_distance_across_A": 0.03}, "definitions": {"work_of_separation_J_per_m2": "The energy to part the interface into two relaxed slabs, with the film still strained.", "shortest_distance_across_A": "The shortest distance between an atom of the substrate and one of the film.", "contact_potential_eV": "The film's work function less the substrate's, on the bare faces that join.", "standard_errors": "Rough allowances for tied endings, a field in a slab or charge in r²SCAN's bands. They aren't statistical, and leave out the method's own error."}, "search": ["the learned potential PET-MAD, with D3's dispersion, relaxed 32 placings of 4 pairs of endings, and has a work of separation of 4.04 J/m² for this one", "ScAl₃ ends, before relaxing and in one cell of its face, in ScAl, Al₂ at 1.4 Å, ScAl at 2.9 Å", "W₂C ends, before relaxing and in one cell of its face, in W₂C, W₂C at 1.6 Å"], "other_endings": ["in the same DFT with ScAl₃ ending in Al₂, ScAl at 1.4 Å, Al₂ at 2.9 Å, which ranks 0.09 J/m² behind: contact potential +0.61 eV and work of separation 3.76 J/m²", "in the same DFT with ScAl₃ ending in Al₂, ScAl at 1.4 Å, Al₂ at 2.9 Å and W₂C ending in W₂C, W₂C at 1.5 Å, which ranks 0.36 J/m² behind: contact potential +0.47 eV and work of separation 3.47 J/m²", "another pair of endings ties with the first, in this ranking or in the potential's alone, so its values could have come first"], "bonding": "shortest distance across 1.93 Å (C–Al, the film's atom first); contacts within 1.17 times their covalent radii and 0.7 Å of both atoms' shortest: C–Al 2.5 per nm² at 1.93–2.02 Å, C–Sc 3.4 per nm² at 2.18–2.24 Å, W–Al 8.5 per nm² at 2.53–3.25 Å, W–Sc 4.2 per nm² at 2.74–2.93 Å", "structure": {"cell_A": [[4.079, 5.769, 0.0], [-12.238, 11.538, 0.0], [0.0, 0.0, 36.0]], "symbols": "Al Al Sc Al Al Al Sc Al Al Al Sc Al Al Al Sc Al Al Al Sc Al Al Al Sc Al Al Al Sc Al Al Al Sc Al Al Al Sc Al Al Al Sc Al Al Al Sc Al Al Al Sc Al Al Al Sc Al Al Al Sc Al Al Al Sc Al Al Al Sc Al Al Al Sc Al Al Al Sc Al Al Al Sc Al Al Al Sc Al C W W W W C C W W W W C C W W W W C C W W W W C C W W W W C C W W W W C C W W W W C C W W W W C C W W W W C C W W W W C C W W W W C C W W W W C C W W W W C C W W W W C C W W W W C C W W W W C C W W W W C C W W W W C C W W W W C C W W W W C", "substrate_atoms": 80, "positions_from_the_learned_potential_A": [[-6.12, 12.91, 6.57], [-10.2, 10.16, 6.57], [-8.16, 14.42, 7.99], [-8.16, 11.54, 7.76], [-10.2, 10.11, 9.38], [-6.12, 12.97, 9.38], [-8.16, 11.54, 10.83], [-8.16, 14.42, 10.85], [-6.18, 12.97, 12.38], [-10.25, 10.05, 12.36], [-8.27, 14.31, 14.02], [-8.18, 11.46, 13.85], [-10.41, 9.85, 16.01], [-6.04, 12.89, 15.43], [-8.14, 11.76, 16.77], [-10.03, 14.22, 17.12], [-2.04, 7.14, 6.57], [-2.04, 10.16, 6.57], [-4.08, 8.65, 7.99], [-4.08, 5.77, 7.76], [-2.04, 10.11, 9.38], [-2.04, 7.2, 9.38], [-4.08, 5.77, 10.83], [-4.08, 8.65, 10.85], [-2.06, 7.28, 12.23], [-2.06, 10.15, 12.32], [-4.08, 8.71, 13.89], [-4.06, 5.88, 13.77], [-1.86, 10.31, 15.22], [-1.86, 7.26, 14.9], [-3.53, 5.92, 16.77], [-2.2, 8.45, 17.22], [-6.12, 7.14, 6.57], [-6.12, 10.16, 6.57], [-8.16, 8.65, 7.99], [-4.08, 11.54, 7.76], [-6.12, 10.11, 9.38], [-6.12, 7.2, 9.38], [-4.08, 11.54, 10.83], [-8.16, 8.65, 10.85], [-6.12, 7.23, 12.34], [-6.12, 10.07, 12.36], [-8.21, 8.61, 13.77], [-4.09, 11.53, 13.86], [-6.32, 9.94, 15.39], [-5.94, 7.2, 15.98], [-4.22, 10.93, 16.77], [-8.19, 8.47, 16.59], [-10.2, 12.91, 6.57], [2.04, 4.39, 6.57], [-0.0, 2.88, 7.99], [4.07, 5.77, 7.76], [2.04, 4.34, 9.38], [-10.2, 12.97, 9.38], [4.08, 5.77, 10.83], [-0.0, 2.88, 10.85], [-10.17, 12.9, 12.32], [2.07, 4.27, 12.25], [0.03, 2.84, 13.57], [-8.23, 17.18, 13.74], [1.77, 4.39, 15.0], [-10.44, 12.55, 15.17], [3.54, 5.37, 16.74], [-0.37, 3.33, 16.53], [2.04, 7.14, 6.57], [-2.04, 4.39, 6.57], [-0.0, 8.65, 7.99], [-0.0, 5.77, 7.76], [-2.04, 4.34, 9.38], [2.04, 7.2, 9.38], [-0.0, 5.77, 10.83], [-0.0, 8.65, 10.85], [2.07, 7.2, 12.22], [-2.0, 4.39, 12.21], [0.07, 8.75, 13.55], [0.07, 5.86, 13.6], [-1.86, 4.57, 14.86], [2.18, 7.29, 14.94], [0.3, 6.34, 16.59], [0.42, 8.98, 16.16], [-0.93, 10.13, 29.43], [-2.33, 8.77, 29.08], [-4.42, 10.34, 29.08], [0.07, 9.19, 27.69], [-1.93, 11.07, 27.69], [-2.97, 7.24, 27.74], [-0.52, 7.82, 26.17], [-4.36, 10.5, 26.17], [-2.39, 8.61, 26.18], [-1.97, 11.13, 24.64], [0.11, 9.14, 24.64], [-3.37, 9.56, 24.59], [-0.93, 10.15, 23.13], [-2.34, 8.57, 23.08], [-4.41, 10.56, 23.08], [0.05, 9.18, 21.58], [-1.9, 11.08, 21.52], [-2.98, 7.26, 21.57], [-0.55, 7.8, 20.08], [-4.33, 10.57, 19.99], [-2.41, 8.65, 20.07], [-1.86, 11.04, 18.44], [0.06, 9.22, 18.64], [-3.37, 9.62, 18.37], [-5.83, 8.98, 29.43], [-7.22, 7.62, 29.08], [-9.32, 9.18, 29.08], [-4.83, 8.04, 27.69], [-6.82, 9.92, 27.69], [-3.79, 11.86, 27.74], [-5.42, 6.67, 26.17], [-9.25, 9.35, 26.17], [-7.29, 7.45, 26.18], [-6.86, 9.98, 24.64], [-4.78, 7.98, 24.64], [-8.27, 8.4, 24.59], [-5.81, 8.99, 23.12], [-7.22, 7.42, 23.07], [-9.31, 9.4, 23.07], [-4.85, 8.06, 21.51], [-6.79, 9.94, 21.52], [-3.78, 11.87, 21.56], [-5.41, 6.7, 19.91], [-9.24, 9.36, 20.09], [-7.27, 7.48, 20.09], [-6.76, 9.83, 18.5], [-4.78, 8.13, 18.46], [-8.24, 8.43, 18.51], [-11.54, 12.44, 29.43], [3.39, 5.31, 29.08], [1.29, 6.88, 29.08], [-10.54, 11.5, 27.69], [-0.29, 1.84, 27.69], [-9.5, 15.32, 27.74], [-7.05, 15.9, 26.17], [1.35, 7.04, 26.17], [3.32, 5.15, 26.18], [-0.34, 1.9, 24.64], [-10.49, 11.44, 24.64], [2.34, 6.09, 24.59], [-11.53, 12.42, 23.13], [3.38, 5.09, 23.07], [1.29, 7.08, 23.09], [-10.56, 11.49, 21.51], [-0.29, 1.82, 21.56], [-9.49, 15.32, 21.53], [-7.04, 15.89, 19.92], [1.33, 7.01, 20.02], [3.3, 5.12, 19.99], [-0.3, 1.76, 18.61], [-10.54, 11.54, 18.47], [2.23, 6.15, 18.32], [-6.64, 13.59, 29.43], [-8.04, 12.23, 29.08], [-10.14, 13.8, 29.08], [-5.64, 12.66, 27.69], [-7.64, 14.53, 27.69], [-8.68, 10.71, 27.74], [-6.23, 11.29, 26.17], [-10.07, 13.96, 26.17], [-8.1, 12.07, 26.18], [-7.68, 14.59, 24.64], [-5.6, 12.6, 24.64], [-9.09, 13.02, 24.59], [-6.64, 13.6, 23.12], [-8.04, 12.03, 23.07], [-10.12, 14.0, 23.07], [-5.66, 12.66, 21.52], [-7.62, 14.54, 21.51], [-8.67, 10.73, 21.56], [-6.21, 11.31, 19.94], [-10.05, 13.93, 20.03], [-8.1, 12.05, 20.0], [-7.61, 14.48, 18.44], [-5.63, 12.8, 18.49], [-9.04, 12.99, 18.37], [-0.12, 5.52, 29.43], [-1.51, 4.16, 29.08], [-3.61, 5.72, 29.08], [0.89, 4.58, 27.69], [-1.11, 6.46, 27.69], [-2.15, 2.63, 27.74], [0.29, 3.21, 26.17], [-3.54, 5.89, 26.17], [-1.58, 3.99, 26.18], [-1.15, 6.52, 24.64], [0.93, 4.52, 24.64], [-2.56, 4.94, 24.59], [-0.11, 5.5, 23.15], [-1.53, 3.93, 23.08], [-3.6, 5.95, 23.09], [0.87, 4.56, 21.56], [-1.11, 6.45, 21.6], [-2.16, 2.59, 21.57], [0.3, 3.17, 20.05], [-3.56, 5.88, 20.1], [-1.59, 3.96, 20.06], [-1.28, 6.37, 18.71], [0.95, 4.54, 18.58], [-2.55, 4.83, 18.43]], "relaxed_positions_A": [[-6.12, 12.91, 6.57], [-10.2, 10.16, 6.57], [-8.16, 14.42, 7.99], [-8.16, 11.54, 7.76], [-10.2, 10.11, 9.38], [-6.12, 12.97, 9.38], [-8.16, 11.54, 10.83], [-8.16, 14.42, 10.85], [-6.15, 12.97, 12.39], [-10.24, 10.07, 12.36], [-8.21, 14.33, 13.97], [-8.18, 11.48, 13.88], [-10.43, 9.88, 16.14], [-6.02, 12.92, 15.47], [-8.08, 11.78, 16.85], [-9.98, 14.28, 17.25], [-2.04, 7.14, 6.57], [-2.04, 10.16, 6.57], [-4.08, 8.65, 7.99], [-4.08, 5.77, 7.76], [-2.04, 10.11, 9.38], [-2.04, 7.2, 9.38], [-4.08, 5.77, 10.83], [-4.08, 8.65, 10.85], [-2.06, 7.28, 12.22], [-2.08, 10.15, 12.33], [-4.12, 8.71, 13.86], [-4.13, 5.88, 13.81], [-1.88, 10.26, 15.28], [-1.96, 7.27, 14.91], [-3.51, 5.82, 16.84], [-2.21, 8.43, 17.31], [-6.12, 7.14, 6.57], [-6.12, 10.16, 6.57], [-8.16, 8.65, 7.99], [-4.08, 11.54, 7.76], [-6.12, 10.11, 9.38], [-6.12, 7.2, 9.38], [-4.08, 11.54, 10.83], [-8.16, 8.65, 10.85], [-6.12, 7.21, 12.35], [-6.14, 10.07, 12.37], [-8.21, 8.61, 13.83], [-4.09, 11.52, 13.88], [-6.31, 9.98, 15.38], [-5.88, 7.26, 16.13], [-4.24, 10.93, 16.85], [-8.18, 8.52, 16.64], [-10.2, 12.91, 6.57], [2.04, 4.39, 6.57], [-0.0, 2.88, 7.99], [4.07, 5.77, 7.76], [2.04, 4.34, 9.38], [-10.2, 12.97, 9.38], [4.08, 5.77, 10.83], [-0.0, 2.88, 10.85], [-10.18, 12.91, 12.34], [2.05, 4.26, 12.25], [-0.01, 2.82, 13.6], [-8.19, 17.18, 13.79], [1.83, 4.31, 15.01], [-10.41, 12.64, 15.23], [3.5, 5.5, 16.81], [-0.4, 3.12, 16.54], [2.04, 7.14, 6.57], [-2.04, 4.39, 6.57], [-0.0, 8.65, 7.99], [-0.0, 5.77, 7.76], [-2.04, 4.34, 9.38], [2.04, 7.2, 9.38], [-0.0, 5.77, 10.83], [-0.0, 8.65, 10.85], [2.05, 7.18, 12.22], [-2.03, 4.36, 12.21], [0.03, 8.72, 13.58], [0.02, 5.8, 13.56], [-1.96, 4.46, 14.87], [2.05, 7.18, 14.93], [0.01, 5.98, 16.33], [0.44, 8.74, 16.29], [-0.88, 10.18, 29.53], [-2.27, 8.81, 29.18], [-4.37, 10.38, 29.18], [0.13, 9.24, 27.79], [-1.87, 11.11, 27.79], [-2.91, 7.29, 27.84], [-0.46, 7.87, 26.28], [-4.3, 10.54, 26.27], [-2.34, 8.65, 26.28], [-1.91, 11.17, 24.74], [0.17, 9.18, 24.75], [-3.32, 9.6, 24.69], [-0.88, 10.19, 23.23], [-2.28, 8.64, 23.16], [-4.37, 10.57, 23.16], [0.12, 9.24, 21.66], [-1.85, 11.12, 21.6], [-2.92, 7.31, 21.66], [-0.46, 7.88, 20.14], [-4.29, 10.6, 20.09], [-2.34, 8.7, 20.17], [-1.84, 11.07, 18.52], [0.12, 9.33, 18.74], [-3.35, 9.64, 18.45], [-5.77, 9.02, 29.53], [-7.16, 7.66, 29.18], [-9.26, 9.23, 29.18], [-4.77, 8.08, 27.79], [-6.76, 9.96, 27.79], [-3.73, 11.9, 27.84], [-5.36, 6.71, 26.28], [-9.2, 9.39, 26.27], [-7.23, 7.5, 26.28], [-6.81, 10.02, 24.74], [-4.73, 8.02, 24.75], [-8.21, 8.44, 24.69], [-5.77, 9.02, 23.21], [-7.17, 7.48, 23.15], [-9.25, 9.42, 23.15], [-4.8, 8.09, 21.58], [-6.74, 9.97, 21.6], [-3.73, 11.89, 21.66], [-5.37, 6.71, 20.01], [-9.19, 9.39, 20.18], [-7.22, 7.49, 20.17], [-6.74, 9.86, 18.61], [-4.74, 8.14, 18.57], [-8.19, 8.45, 18.57], [-11.48, 12.48, 29.53], [3.44, 5.35, 29.18], [1.34, 6.92, 29.18], [-10.48, 11.54, 27.79], [-0.24, 1.88, 27.79], [-9.44, 15.36, 27.84], [-6.99, 15.94, 26.28], [1.41, 7.08, 26.27], [3.37, 5.19, 26.28], [-0.28, 1.94, 24.74], [-10.44, 11.48, 24.75], [2.39, 6.14, 24.69], [-11.47, 12.46, 23.22], [3.44, 5.15, 23.16], [1.35, 7.1, 23.18], [-10.5, 11.53, 21.59], [-0.22, 1.87, 21.64], [-9.43, 15.36, 21.64], [-6.97, 15.94, 20.01], [1.4, 7.05, 20.19], [3.38, 5.16, 20.12], [-0.23, 1.79, 18.75], [-10.49, 11.58, 18.54], [2.28, 6.22, 18.48], [-6.59, 13.64, 29.53], [-7.98, 12.27, 29.18], [-10.08, 13.84, 29.18], [-5.59, 12.7, 27.79], [-7.58, 14.58, 27.79], [-8.62, 10.75, 27.84], [-6.18, 11.33, 26.28], [-10.01, 14.01, 26.27], [-8.05, 12.11, 26.28], [-7.62, 14.64, 24.74], [-5.54, 12.64, 24.75], [-9.03, 13.06, 24.69], [-6.58, 13.64, 23.21], [-7.98, 12.09, 23.16], [-10.07, 14.02, 23.15], [-5.6, 12.69, 21.6], [-7.56, 14.57, 21.58], [-8.62, 10.78, 21.65], [-6.17, 11.34, 20.03], [-10.0, 13.98, 20.13], [-8.05, 12.09, 20.1], [-7.56, 14.53, 18.54], [-5.59, 12.82, 18.59], [-8.99, 13.03, 18.46], [-0.06, 5.56, 29.53], [-1.45, 4.2, 29.18], [-3.55, 5.76, 29.18], [0.94, 4.62, 27.79], [-1.05, 6.5, 27.79], [-2.1, 2.67, 27.84], [0.35, 3.25, 26.28], [-3.49, 5.93, 26.27], [-1.52, 4.03, 26.28], [-1.1, 6.56, 24.74], [0.98, 4.56, 24.75], [-2.5, 4.98, 24.69], [-0.06, 5.55, 23.23], [-1.46, 4.0, 23.18], [-3.56, 5.97, 23.18], [0.94, 4.62, 21.65], [-1.06, 6.49, 21.66], [-2.1, 2.66, 21.68], [0.35, 3.26, 20.12], [-3.5, 5.94, 20.18], [-1.52, 4.03, 20.19], [-1.13, 6.42, 18.78], [0.97, 4.65, 18.63], [-2.44, 4.91, 18.53]], "largest_force_eV_per_A": 0.031}, "notes_on_the_results": {"warnings": ["The interface has rearranged, moving an atom of Al in ScAl₃ by 2.0 Å. The work includes that, and another search could end elsewhere."]}, "run_times": ["structure search with the learned potential PET-MAD and D3 (200 atoms): 576 s on 16 vCPUs (AMD EPYC).", "r²SCAN+rVV10 relaxation of a slab in our DFT code, 7 runs (80 to 200 atoms): 52 to 710 s each on 16 vCPUs (AMD EPYC, Intel Xeon).", "r²SCAN+rVV10 single point of a slab in our DFT code, 7 runs (80 to 200 atoms): 38 to 411 s each on 16 vCPUs (AMD EPYC, Intel Xeon)."]}